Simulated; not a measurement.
{"series": "Permittivity and gap: perovskite AZrO₃ with 1 Zn for Zr and 1 O vacancy in 8 formula units, in the lowest arrangement found, stress-free", "what_changes": "A", "about": "These values are gathered from the members' own records, and the series may have further members that aren't given here. A pair of members is compared in the methods that have both. The methods disagree on it if two put it in opposite orders, each by more than any stated margin, and it's otherwise too close to tell if one is within that margin. Signs are counted likewise. A percentage is null where the mean size is within the margin. Agreement between methods doesn't show that they're right.", "quantities": [{"quantity": "1000 over the mean static permittivity", "methods_and_checks": ["DFT in VASP at 0 K, in small ordered cells, from structures that the learned potential PET-MAD proposed. Each functional has its own relaxations. A ferroelectric cell's permittivity is that of one frozen domain. So a dopant or strain that makes it more polar can lower it here, and yet raise it at room temperature, by bringing the Curie point nearer. No such permittivity has a check against measurements. Of the checks against measurements that bear on such cells, r²SCAN+rVV10 passed 2 and missed 1, as the members' records say. It missed the check of changes with doping and alloying. A doped cell is one arrangement in one shape of cell, either of which can decide the sign of a change."], "members": [{"member": "Ba", "note": "By formal charges, its ions' shifts give a polarisation in µC/cm² of 5 in r²SCAN+rVV10, 5.7 in PBEsol and 5.5 in the LDA. Its own record lists a doubt.", "r²SCAN+rVV10": 23.9, "PBEsol": 22.1, "LDA": 24.9}, {"member": "Sr", "note": "By formal charges, its ions' shifts give a polarisation in µC/cm² of 4.8 in r²SCAN+rVV10, 4.9 in PBEsol and 4.8 in the LDA. Its own record lists a doubt.", "r²SCAN+rVV10": 34.2, "PBEsol": 31.6, "LDA": 35.6}], "agreement": {"margin": 0.5, "all methods": {"on_each_member's_sign": {"agree": 2, "disagree": 0}, "on_each_pair's_order": {"agree": 1, "disagree": 0}}, "PBEsol against r²SCAN+rVV10": {"on_each_member's_sign": {"agree": 2, "disagree": 0}, "on_each_pair's_order": {"agree": 1, "disagree": 0}, "mean_difference": -2.2, "mean_absolute_difference_as_percent_of_the_mean_size": 7.6, "mean_absolute_difference_in_changes_between_members_as_percent_of_their_mean_size": 7.8}, "LDA against r²SCAN+rVV10": {"on_each_member's_sign": {"agree": 2, "disagree": 0}, "on_each_pair's_order": {"agree": 1, "disagree": 0}, "mean_difference": 1.2, "mean_absolute_difference_as_percent_of_the_mean_size": 4.1, "mean_absolute_difference_in_changes_between_members_as_percent_of_their_mean_size": 3.9}}}, {"quantity": "the permittivity between fields of ±1 MV/cm along the most polarisable axis", "methods_and_checks": ["DFT in VASP at 0 K, in small ordered cells, from structures that the learned potential PET-MAD proposed. Each functional has its own relaxations. For such cells it has no check against measurements. A doped cell is one arrangement in one shape of cell, either of which can decide the sign of a change."], "members": [{"member": "Ba", "note": "Its own record lists a doubt.", "r²SCAN+rVV10": 41.7, "PBEsol": 49.4, "LDA": 43.3}, {"member": "Sr", "note": "Its own record lists a doubt.", "r²SCAN+rVV10": 31.5, "PBEsol": 34.8, "LDA": 31.0}], "agreement": {"margin": 1.3, "all methods": {"on_each_member's_sign": {"agree": 2, "disagree": 0}, "on_each_pair's_order": {"agree": 1, "disagree": 0}}, "PBEsol against r²SCAN+rVV10": {"on_each_member's_sign": {"agree": 2, "disagree": 0}, "on_each_pair's_order": {"agree": 1, "disagree": 0}, "mean_difference": 5.5, "mean_absolute_difference_as_percent_of_the_mean_size": 15.0, "mean_absolute_difference_in_changes_between_members_as_percent_of_their_mean_size": 43.1}, "LDA against r²SCAN+rVV10": {"on_each_member's_sign": {"agree": 2, "disagree": 0}, "on_each_pair's_order": {"agree": 1, "disagree": 0}, "mean_difference": 0.55, "mean_absolute_difference_as_percent_of_the_mean_size": 2.9, "mean_absolute_difference_in_changes_between_members_as_percent_of_their_mean_size": 20.6}}}, {"quantity": "the gap, in eV", "methods_and_checks": ["DFT in VASP at 0 K, in small ordered cells, from structures that the learned potential PET-MAD proposed. Each functional has its own relaxations, but for the hybrids and any G₀W₀, which are on the r²SCAN+rVV10 structures. Of the checks against measurements that bear on such cells, HSE06 passed 1 and missed none, as the members' records say. A doped cell is one arrangement in one shape of cell, either of which can decide the sign of a change."], "members": [{"member": "Ba", "note": "Its own record lists a doubt.", "r²SCAN+rVV10": 2.59, "PBEsol": 2.33, "LDA": 2.29, "HSE06": 3.75, "dielectric-dependent hybrid": 4.1}, {"member": "Sr", "note": "Its own record lists a doubt.", "r²SCAN+rVV10": 2.67, "PBEsol": 2.37, "LDA": 2.33, "HSE06": 3.84, "dielectric-dependent hybrid": 4.29}], "agreement": {"margin": 0.02, "all methods": {"on_each_member's_sign": {"agree": 2, "disagree": 0}, "on_each_pair's_order": {"agree": 1, "disagree": 0}}, "PBEsol against r²SCAN+rVV10": {"on_each_member's_sign": {"agree": 2, "disagree": 0}, "on_each_pair's_order": {"agree": 1, "disagree": 0}, "mean_difference": -0.28, "mean_absolute_difference_as_percent_of_the_mean_size": 10.6, "mean_absolute_difference_in_changes_between_members_as_percent_of_their_mean_size": 50.0}, "LDA against r²SCAN+rVV10": {"on_each_member's_sign": {"agree": 2, "disagree": 0}, "on_each_pair's_order": {"agree": 1, "disagree": 0}, "mean_difference": -0.32, "mean_absolute_difference_as_percent_of_the_mean_size": 12.2, "mean_absolute_difference_in_changes_between_members_as_percent_of_their_mean_size": 50.0}, "HSE06 against r²SCAN+rVV10": {"on_each_member's_sign": {"agree": 2, "disagree": 0}, "on_each_pair's_order": {"agree": 1, "disagree": 0}, "mean_difference": 1.17, "mean_absolute_difference_as_percent_of_the_mean_size": 44.3, "mean_absolute_difference_in_changes_between_members_as_percent_of_their_mean_size": 12.5}, "dielectric-dependent hybrid against r²SCAN+rVV10": {"on_each_member's_sign": {"agree": 2, "disagree": 0}, "on_each_pair's_order": {"agree": 1, "disagree": 0}, "mean_difference": 1.56, "mean_absolute_difference_as_percent_of_the_mean_size": 59.5, "mean_absolute_difference_in_changes_between_members_as_percent_of_their_mean_size": 137.5}}}]}